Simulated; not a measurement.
{"compound": "Al(acac)3", "formula": "C15H21AlO6", "g_per_mol": 324.3, "ligands_with_charges_guessed_from_their_bond_lengths": {"acac": "CC(=O)C=C(C)[O-], bound by 2 O"}, "crystal": "The start is a measured structure (at 110 K, Chrzanowski et al., 2007, doi:10.1107/S0108270107005707; COD 2015834). As it's used here, it's in P2_1/c and is made of molecules, with 12 C15H21AlO6 in a primitive cell.", "method": "Plane-wave PAW DFT in VASP 6.6.1, at 520 eV, without spin–orbit coupling. rev-vdW-DF2 relaxed the crystal, with its cell and in its starting symmetry unless a mode at Γ proved clearly unstable, and the free molecule. r²SCAN-D4, r²SCAN+rVV10 and, in all but the dearest crystals, PBE0-D4 are single points on those structures. The compound is taken to stay this crystal and to evaporate whole: melting, other crystal forms, the loss of a ligand and decomposition weren't calculated, so a value doesn't show that it can be sublimed. Each molecule is in a cube that keeps it over 9 Å from its images, with a dipole correction. The crystal's k-mesh is 2×1×1 for its energies, in a primitive cell of 7.4×22.6×29.2 Å, and repeats over at least 10.5 Å for its relaxation. PBE0's exact exchange is cut off at 7 Å in both phases. No larger or smaller molecule was tried in the vapour. Its vibrations weren't calculated, so it has no vapour pressure, and the crystal's stability is untested.", "known_errors": ["In a check against measurements, rev-vdW-DF2 met our marks for enthalpies and temperatures, but missed our mark for changes between like compounds. They're mostly halides, carbonyls, cyclopentadienyls and β-diketonates, with no amide or alkoxide. Some vibrations, single points and gases' shapes were redone after its first scores.", "On 69 measured crystals the enthalpy's mean error was 13% in rev-vdW-DF2, 13% in r²SCAN-D4, 19% in r²SCAN+rVV10 and 11% in PBE0-D4, with biases of +8%, +3%, +17% and +3%. Part of that is the measurements', as two of one compound differ by 13% on average, in the 39 that have several. In rev-vdW-DF2 the change between 92 like pairs was off by 14 kJ/mol (81% of its mean size), with the right sign in 40 of the 53 changes of 10 kJ/mol or more.", "On 29, the kelvins at which a measured pressure is reached were off by 8%, 12%, 8% and 12%, in that order of methods, and the pressures by a mean 1.0, 1.6, 1.0 and 1.7 powers of ten. For the 16 metal-organics, hypothetical packings included, log10 of the calculated pressure over the measured one averaged +1.2, +1.9, +0.1 and +2.4, and 9 M(acac)3's entropies of sublimation were 12 to 20% too high, which r²SCAN+rVV10's high enthalpies offset.", "Hypothetical packings were off by 24% in 25 enthalpies and 15% in 6 temperatures, in rev-vdW-DF2. The worst temperature, ZrBr4's, was off by -44%.", "A second DFT program, our DFT code, repeated 44 early crystals' static energies on the same structures. It differed by a mean 1.5% in r²SCAN+rVV10, but was always lower in rev-vdW-DF2: by 4 to 7% for compounds with carbon, and by up to 18% for halides.", "In small crystals, 680 eV (six tested) or finer grids (five) moved the static energies by 0.6% at most. Another 3 Å on the least vacuum and the mesh's least repeat (eleven) moved them by up to 0.3%, or 2% in SbI3. A larger cell for the vibrations moved six crystals' entropies by up to 1.6%, and their lowest optical modes by up to 7%, but in 39 whose first cell had forces of over 0.04 eV/Å it moved the entropy by up to 6%, and in 17 of those a low mode by 10 to 58%. ", "For a random 30 early molecules of over 35 atoms, a longer search of the gas's shapes, from another seed, gained at most 0.6 kJ/mol (0.3% of the static energy). "], "spin": {"net_unpaired_electrons": "0", "about": "No other spin of the crystal's own molecule was calculated."}, "sublimation": [{"change": "Al(acac)3, crystal → Al(acac)3, gas", "static_energy_kJ_per_mol": {"rev-vdW-DF2": 141.2, "r²SCAN-D4": 132.0, "r²SCAN+rVV10": 148.2, "PBE0-D4": 126.6, "range": "21.6 kJ/mol, 16% of their mean size"}, "enthalpy_at_298_K_kJ_per_mol_guessed_as_2RT_less": {"rev-vdW-DF2": 136.2, "r²SCAN-D4": 127.1, "r²SCAN+rVV10": 143.2, "PBE0-D4": 121.6, "range": "21.6 kJ/mol, 16% of their mean size"}}], "parts_of_the_first_static_energy_kJ_per_mol": {"parting_the_rigid_molecules_in_rev-vdW-DF2": 150.3, "their_relaxing_in_the_gas_in_rev-vdW-DF2": -9.1, "the_D4_term_of_r²SCAN-D4": 80.1, "the_D4_term_of_PBE0-D4": 136.5}, "in_rev-vdW-DF2": {"mean_bonds_Å": {"measured": {"Al–O": 1.884}, "relaxed_crystal": {"Al–O": 1.898}, "gas": {"Al–O": 1.895}}, "crystal": {"density_g_per_cm3": 1.36, "short_contacts_between_molecules_Å": {"O···H": 2.3, "C···C": 3.32, "C···H": 2.76, "Al···C": 4.3}, "space_group": "P2_1/c", "hall_symbol": "-P 2ybc", "cell_Å_and_degrees": [22.56, 7.4, 29.234, 90.0, 103.101, 90.0], "fractional_sites": "Al 0.7649 0.7409 0.7627; Al 0.8985 0.2939 0.5706; Al 0.5674 0.2600 0.8982; O 0.7404 0.5068 0.7385; O 0.7700 0.8222 0.7021; O 0.8481 0.6705 0.7736; O 0.7861 0.9774 0.7859; O 0.7652 0.6570 0.8235; O 0.6817 0.8100 0.7520; O 0.8909 0.2207 0.6313; O 0.9240 0.5287 0.5928; O 0.8158 0.3692 0.5575; O 0.8759 0.0571 0.5478; O 0.9030 0.3683 0.5096; O 0.9802 0.2142 0.5843; O 0.5942 0.4939 0.9204; O 0.5568 0.1913 0.9587; O 0.5416 0.0257 0.8756; O 0.4858 0.3462 0.8842; O 0.5756 0.3272 0.8374; O 0.6481 0.1733 0.9147; C 0.7578 0.5406 0.6619; C 0.8929 0.9380 0.8118; C 0.6615 0.7106 0.8245; C 0.7403 0.4415 0.6975; C 0.7717 0.7257 0.6657; C 0.8951 0.7608 0.7947; C 0.8392 0.0396 0.8057; C 0.7205 0.6491 0.8443; C 0.6448 0.7869 0.7793; C 0.7189 0.2499 0.6889; C 0.7872 0.8230 0.6250; C 0.9559 0.6702 0.7998; C 0.8404 0.2325 0.8219; C 0.7358 0.5714 0.8930; C 0.5798 0.8434 0.7603; C 0.9128 0.5011 0.6714; C 0.7695 0.1006 0.5210; C 0.9994 0.2408 0.5080; C 0.8948 0.3188 0.6683; C 0.9282 0.5959 0.6342; C 0.7682 0.2793 0.5373; C 0.8228 0.9965 0.5278; C 0.9451 0.3317 0.4877; C 0.0147 0.1883 0.5552; C 0.8810 0.2265 0.7105; C 0.9521 0.7856 0.6413; C 0.7079 0.3727 0.5322; C 0.8207 0.8028 0.5122; C 0.9325 0.3878 0.4371; C 0.0751 0.1017 0.5759; C 0.5785 0.4734 0.9979; C 0.4346 0.0709 0.8583; C 0.6712 0.1867 0.8394; C 0.5963 0.5644 0.9612; C 0.5596 0.2918 0.9951; C 0.4869 0.9649 0.8613; C 0.4364 0.2551 0.8704; C 0.6183 0.2806 0.8171; C 0.6843 0.1416 0.8871; C 0.6203 0.7539 0.9679; C 0.5435 0.2034 0.0368; C 0.4818 0.7689 0.8478; C 0.3776 0.3549 0.8671; C 0.6099 0.3295 0.7662; C 0.7444 0.0577 0.9100; H 0.7601 0.4716 0.6294; H 0.9359 0.0009 0.8292; H 0.6268 0.6968 0.8449; H 0.7393 0.1625 0.7188; H 0.7288 0.1948 0.6565; H 0.6692 0.2454 0.6857; H 0.7489 0.9111 0.6082; H 0.7964 0.7278 0.5986; H 0.8267 0.9127 0.6369; H 0.9497 0.5273 0.7896; H 0.9831 0.6815 0.8361; H 0.9818 0.7380 0.7769; H 0.8112 0.3174 0.7951; H 0.8867 0.2886 0.8307; H 0.8212 0.2407 0.8534; H 0.6950 0.5397 0.9061; H 0.7641 0.6696 0.9167; H 0.7637 0.4493 0.8933; H 0.5747 0.9147 0.7267; H 0.5641 0.9297 0.7860; H 0.5501 0.7230 0.7542; H 0.9144 0.5720 0.7043; H 0.7262 0.0387 0.5040; H 0.0320 0.2152 0.4862; H 0.8421 0.1340 0.6999; H 0.8721 0.3249 0.7362; H 0.9203 0.1423 0.7275; H 0.0010 0.7851 0.6409; H 0.9470 0.8432 0.6749; H 0.9294 0.8736 0.6122; H 0.6816 0.3061 0.5550; H 0.7149 0.5152 0.5427; H 0.6809 0.3628 0.4958; H 0.7742 0.7482 0.5039; H 0.8499 0.7182 0.5391; H 0.8394 0.7913 0.4805; H 0.9059 0.2802 0.4157; H 0.9746 0.4098 0.4248; H 0.9042 0.5102 0.4319; H 0.1064 0.2019 0.5967; H 0.0961 0.0443 0.5487; H 0.0687 0.9953 0.6006; H 0.5797 0.5466 0.0305; H 0.3901 0.0079 0.8464; H 0.7043 0.1522 0.8186; H 0.6687 0.7538 0.9661; H 0.6166 0.8112 0.0018; H 0.5966 0.8422 0.9392; H 0.5006 0.1271 0.0262; H 0.5395 0.3025 0.0640; H 0.5787 0.1034 0.0522; H 0.4961 0.7497 0.8145; H 0.4352 0.7177 0.8433; H 0.5129 0.6865 0.8741; H 0.3862 0.4896 0.8831; H 0.3475 0.2777 0.8848; H 0.3531 0.3685 0.8300; H 0.6039 0.2052 0.7449; H 0.6506 0.3983 0.7599; H 0.5696 0.4155 0.7549; H 0.7734 0.1591 0.9323; H 0.7685 0.0043 0.8842; H 0.7369 0.9488 0.9337"}, "gas": {"Al(acac)3": {"search": "The learned potential OrbMol-v2 relaxed 16 shaken starts, with any groups turned, and no other isomer tried. DFT relaxed the shape that it has in the crystal's start, and the potential's lowest. They ended within 0.3 kJ/mol.", "ligand_atoms_at_bonding_distance": "Al has 6 O", "dipole_D": 0.01, "structure_Å": "Al 0.000 0.000 0.000; O 0.819 -1.184 -1.232; O 1.359 -0.317 1.282; O -0.999 -1.454 0.691; O -0.823 1.203 1.210; O -1.379 0.314 -1.261; O 1.023 1.437 -0.691; C 2.694 -1.855 0.062; C -2.254 -0.310 2.351; C -0.440 2.165 -2.413; C 1.897 -1.867 -1.094; C 2.385 -1.082 1.193; C -1.870 -1.455 1.634; C -1.713 0.962 2.103; C -1.443 1.212 -2.175; C 0.744 2.230 -1.660; C 2.282 -2.717 -2.275; C 3.279 -1.113 2.403; C -2.486 -2.791 1.948; C -2.167 2.151 2.905; C -2.691 1.194 -3.016; C 1.783 3.275 -1.964; H 3.591 -2.473 0.082; H -3.004 -0.413 3.133; H -0.586 2.886 -3.216; H 1.467 -3.426 -2.489; H 3.215 -3.270 -2.110; H 2.388 -2.074 -3.163; H 4.133 -1.790 2.278; H 2.689 -1.423 3.280; H 3.645 -0.095 2.606; H -2.979 -3.181 1.044; H -3.213 -2.738 2.767; H -1.688 -3.504 2.210; H -1.298 2.593 3.417; H -2.935 1.893 3.645; H -2.560 2.920 2.221; H -2.777 0.214 -3.510; H -2.699 1.988 -3.774; H -3.570 1.302 -2.362; H 2.740 2.780 -2.186; H 1.943 3.895 -1.068; H 1.499 3.918 -2.807"}}}, "run_times": ["r²SCAN single point on a molecule, to choose its spin, in VASP (43 atoms): 62 s on 16 vCPUs (Intel Xeon).", "rev-vdW-DF2 relaxation of a crystal and its cell in VASP, 2 runs (516 atoms): 6,346 to 11,025 s each on 32 vCPUs (AMD EPYC).", "single points on a crystal, up to r²SCAN+rVV10, in VASP (516 atoms): 4,978 s on 32 vCPUs (Intel Xeon).", "single points on a crystal, up to PBE0, in VASP (516 atoms): 35,555 s on 32 vCPUs (Intel Xeon).", "rev-vdW-DF2 single point on a molecule in its crystal's shape, in VASP, 3 runs (43 atoms): 117 to 225 s each on 16 vCPUs (AMD EPYC).", "a search of a molecule's shapes, with the learned potential OrbMol-v2 (43 atoms): 89 s on 8 vCPUs (AMD EPYC).", "rev-vdW-DF2 relaxation of a molecule in VASP, 2 runs (43 atoms): 701 to 970 s each on 16 vCPUs (AMD EPYC).", "single points on a molecule, up to r²SCAN+rVV10, in VASP (43 atoms): 486 s on 16 vCPUs (AMD EPYC).", "single points on a molecule, up to PBE0, in VASP (43 atoms): 248 s on 16 vCPUs (AMD EPYC)."]}